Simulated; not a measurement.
{"formula": "TmOI", "space_group": "P4/nmm", "property": "one free layer's structure and bands, and the energy to peel it off the crystal", "method": {"name": "r²SCAN+rVV10, with HSE06 for the gap that is marked so", "program": "our DFT code", "known_error": "In our tests its exfoliation energies lay within the wide scatter of measurements for three crystals and 35% under the one measurement for a fourth, the gaps of 11 monolayers were on average a fifth narrower than tunnelling spectra give on a substrate (which itself narrows them), and the ionisation energies of three dichalcogenides were within 0.15 eV of the usual values on a substrate, so that with the narrow gaps their affinities came out 0.4 to 0.6 eV too large, while wide-gap BN's ionisation energy was 1.5 eV too small. Those tests were all without HSE06."}, "notes": ["The band edges leave out the 4f levels of Tm, which may really lie in the gap and set the ionisation energy or the affinity.", "The layer's values leave out spin–orbit coupling, which can narrow a gap by several tenths of an eV, and move its edges, where they have I states.", "The shortest contact between the crystal's layers is I–I.", "The layer was relaxed with about 14 Å of vacuum between its images, keeping its symmetry, and wasn't tested for distortions or unstable vibrations. Its cell is converged to about 0.3% by its stress, with any steps made between relaxations in fixed cells.", "The space group and the ground state are the bulk crystal's, as are the sizes of the errors in the later notes, though their warnings about the method hold for the layer too.", "The remaining notes are on the crystal's structure and ground state.", "Tm is calculated as trivalent, with its 4f electrons held in the core, so their moment and levels are left out. Its PAW file is pslibrary's, regenerated with an added f projector that was set by agreement with VASP.", "Tm's empty 4f level may really lie below the conduction band, and narrow the gap.", "The gap in r²SCAN+rVV10 is usually too narrow, unless a real 4f level lies inside it.", "With spin–orbit coupling a gap in r²SCAN+rVV10 is usually too narrow, so it needn't be nearer the real one than the gap without.", "The ground state's values with spin–orbit coupling are our DFT code's without it, plus the changes that VASP finds in r²SCAN, since our DFT code can't add it with our PAW files that hold 4f electrons in the core."], "caution": "Some of these results are doubtful; see the notes after them.", "structure": {"free_layer": {"layer_group_in_its_standard_setting": "p4/nmm", "cell": {"a": 3.85, "b": 3.85, "gamma": 90.0}, "columns": ["element", "x", "y", "height_Å"], "atoms": [["Tm", 0.5, 0.5, -1.058], ["Tm", 0.0, 0.0, 1.058], ["O", 0.0, 0.5, 0.0], ["O", 0.5, 0.0, 0.0], ["I", 0.0, 0.0, -2.951], ["I", 0.5, 0.5, 2.951]], "relaxed_in": "r²SCAN+rVV10"}, "bulk_crystal": {"origin_choice": 2, "cell": {"a": 3.85, "c": 9.156}, "sites": [["Tm", "2c", 0.25, 0.25, 0.1155], ["O", "2a", 0.75, 0.25, 0], ["I", "2c", 0.25, 0.25, 0.6786]], "relaxed_in": "r²SCAN+rVV10", "starting_structure": "a measured one from the Crystallography Open Database"}}, "values": {"exfoliation_energy_meV_per_Å2": 17.0, "exfoliation_energy_meV_per_atom": 42, "layer_band_gap_eV": 3.82, "layer_gap_is_direct": false, "layer_least_direct_gap_eV": 4.37, "layer_valence_top_at": "a point 0.8 of the way from Γ to X", "layer_conduction_bottom_at": "M", "layer_band_gap_hse06_eV": 4.35, "layer_ionisation_energy_eV": 6.45, "layer_electron_affinity_eV": 2.63, "layer_magnetic_order_without_4f_moments": "none", "layer_thickness_between_outermost_nuclei_Å": 5.9, "layer_strain_when_freed_percent": 0.0, "layer_spacing_in_the_crystal_Å": 9.16, "shortest_contact_between_layers_Å": 4.26}, "ground_state": {"method": "r²SCAN+rVV10", "program": "our DFT code", "energy_above_hull_meV_per_atom": 0, "magnetic_order_without_4f_moments": "none"}, "notes_on_the_results": {"notes": ["Where the edges lie is less sure than the gap, since other valleys may come close.", "In HSE06, by our DFT code, at the same positions and without spin–orbit coupling, the layer's gap is 4.35 eV, indirect by 0.54 eV. The crystal's gap in HSE06 is 4.27 eV.", "The remaining notes are on the crystal's structure and ground state.", "Learned potentials relaxed some other structures of this formula and put them higher, and DFT didn't calculate them, so one may still be lower.", "The ground state's band edges weren't searched for again with spin–orbit coupling, so its gap with that may be too wide."]}, "run_times": {"this_property": ["Our DFT code, r²SCAN+rVV10 single point, 4 runs (6 atoms): from 6 s (108 k-points) to 9 s (36 k-points, cell with vacuum) on 4 vCPUs (AMD EPYC), summing to 30 s.", "Our DFT code, r²SCAN+rVV10 relaxation in a fixed cell, 2 runs (6 atoms, 36 k-points, cell with vacuum): 12 s (5 steps) and 13 s (3 steps) on 4 vCPUs (AMD EPYC).", "Our DFT code, r²SCAN+rVV10 single point with band energies, 3 runs (6 atoms, 36 k-points, cell with vacuum): from 6 s (bands at 24 k-points) to 8 s (bands at 19 k-points) on 4 vCPUs (AMD EPYC), summing to 22 s.", "Our DFT code, HSE06 single point with band energies, 2 runs (6 atoms): 15 s (36 k-points, bands at 1 k-point) and 45 s (25 k-points, bands at 3 k-points, cell with vacuum) on 16 vCPUs (AMD EPYC).", "Together these used 21 vCPU-minutes."]}}